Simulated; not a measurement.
{"series": "surface segregation, as the cover changes (dopant: S; crystal: Si; face: (110))", "what_changes": "the cover", "about": "These values are gathered from the members' own records, and the series may have further members that aren't given here. A pair of members is compared in the methods that have both. The methods disagree on it if two put it in opposite orders, each by more than any stated margin, and it's otherwise too close to tell if one is within that margin. Signs are counted likewise. A percentage is null where the mean size is within the margin. Agreement between methods doesn't show that they're right.", "quantities": [{"quantity": "the segregation energy from a deep layer to the lowest site in the second outermost layer of the atoms that it replaces, with any cover left in place, in eV", "methods_and_checks": ["Plane-wave PAW DFT on slabs in the DFT code, with no zero-point terms. The structures were relaxed with r²SCAN+rVV10, and any other method is a single point on those. This sort of step missed our check against measurements. Against 6 measured segregation enthalpies on Si(001) and Ge(001), r²SCAN+rVV10 was off by 0.29 eV on average (53% of their mean size), and too low in 4. On the same structures the error was 0.30 eV (53%) in HSE06-D3(BJ), 0.26 eV (47%) in rev-vdW-DF2, 0.28 eV (51%) in RPBE. Of 9 differences over 0.3 eV between those cases, r²SCAN+rVV10 had the right sign in 8, and was off by 0.39 eV (72%) on average. The references are all one laboratory's, from growth that may not have reached equilibrium, and no compound was checked. RPBE has no dispersion term, so can put a state that dispersion binds, as it does a large adsorbed molecule, far too high. The methods' agreement is therefore also counted without it. "], "members": [{"member": "Cl", "note": "Its own record lists a doubt.", "r²SCAN+rVV10": -0.12, "HSE06-D3(BJ)": -0.15, "rev-vdW-DF2": -0.23, "RPBE": -0.31}, {"member": "H", "note": "Its own record lists a doubt.", "r²SCAN+rVV10": 0.12, "HSE06-D3(BJ)": 0.06, "rev-vdW-DF2": 0.14, "RPBE": 0.16}], "agreement": {"margin": 0.03, "all methods but RPBE": {"on_each_member's_sign": {"agree": 2, "disagree": 0}, "on_each_pair's_order": {"agree": 1, "disagree": 0}}, "all methods": {"on_each_member's_sign": {"agree": 2, "disagree": 0}, "on_each_pair's_order": {"agree": 1, "disagree": 0}}, "HSE06-D3(BJ) against r²SCAN+rVV10": {"on_each_member's_sign": {"agree": 2, "disagree": 0}, "on_each_pair's_order": {"agree": 1, "disagree": 0}, "mean_difference": -0.045, "mean_absolute_difference_as_percent_of_the_mean_size": 37.5, "mean_absolute_difference_in_changes_between_members_as_percent_of_their_mean_size": 12.5}, "rev-vdW-DF2 against r²SCAN+rVV10": {"on_each_member's_sign": {"agree": 2, "disagree": 0}, "on_each_pair's_order": {"agree": 1, "disagree": 0}, "mean_difference": -0.045, "mean_absolute_difference_as_percent_of_the_mean_size": 54.2, "mean_absolute_difference_in_changes_between_members_as_percent_of_their_mean_size": 54.2}, "RPBE against r²SCAN+rVV10": {"on_each_member's_sign": {"agree": 2, "disagree": 0}, "on_each_pair's_order": {"agree": 1, "disagree": 0}, "mean_difference": -0.075, "mean_absolute_difference_as_percent_of_the_mean_size": 95.8, "mean_absolute_difference_in_changes_between_members_as_percent_of_their_mean_size": 95.8}}}, {"quantity": "the segregation energy from a deep layer to a bare top site, whose covering atom goes to the gas as half a molecule, in eV", "methods_and_checks": ["Plane-wave PAW DFT on slabs in the DFT code, with no zero-point terms. The structures were relaxed with r²SCAN+rVV10, and any other method is a single point on those. This sort of step missed our check against measurements. Against 6 measured segregation enthalpies on Si(001) and Ge(001), r²SCAN+rVV10 was off by 0.29 eV on average (53% of their mean size), and too low in 4. On the same structures the error was 0.30 eV (53%) in HSE06-D3(BJ), 0.26 eV (47%) in rev-vdW-DF2, 0.28 eV (51%) in RPBE. Of 9 differences over 0.3 eV between those cases, r²SCAN+rVV10 had the right sign in 8, and was off by 0.39 eV (72%) on average. The references are all one laboratory's, from growth that may not have reached equilibrium, and no compound was checked. RPBE has no dispersion term, so can put a state that dispersion binds, as it does a large adsorbed molecule, far too high. The methods' agreement is therefore also counted without it. "], "members": [{"member": "Cl", "note": "Its own record lists a doubt. The program warned of one of its states in HSE06-D3(BJ).", "r²SCAN+rVV10": -0.28, "HSE06-D3(BJ)": -0.41, "rev-vdW-DF2": -0.22, "RPBE": -0.87}, {"member": "H", "note": "Its own record lists a doubt. The program warned of one of its states in HSE06-D3(BJ).", "r²SCAN+rVV10": -1.24, "HSE06-D3(BJ)": -1.34, "rev-vdW-DF2": -1.08, "RPBE": -1.24}], "agreement": {"margin": 0.03, "all methods but RPBE": {"on_each_member's_sign": {"agree": 2, "disagree": 0}, "on_each_pair's_order": {"agree": 1, "disagree": 0}}, "all methods": {"on_each_member's_sign": {"agree": 2, "disagree": 0}, "on_each_pair's_order": {"agree": 1, "disagree": 0}}, "HSE06-D3(BJ) against r²SCAN+rVV10": {"on_each_member's_sign": {"agree": 2, "disagree": 0}, "on_each_pair's_order": {"agree": 1, "disagree": 0}, "mean_difference": -0.115, "mean_absolute_difference_as_percent_of_the_mean_size": 15.1, "mean_absolute_difference_in_changes_between_members_as_percent_of_their_mean_size": 3.1}, "rev-vdW-DF2 against r²SCAN+rVV10": {"on_each_member's_sign": {"agree": 2, "disagree": 0}, "on_each_pair's_order": {"agree": 1, "disagree": 0}, "mean_difference": 0.11, "mean_absolute_difference_as_percent_of_the_mean_size": 14.5, "mean_absolute_difference_in_changes_between_members_as_percent_of_their_mean_size": 10.4}, "RPBE against r²SCAN+rVV10": {"on_each_member's_sign": {"agree": 2, "disagree": 0}, "on_each_pair's_order": {"agree": 1, "disagree": 0}, "mean_difference": -0.295, "mean_absolute_difference_as_percent_of_the_mean_size": 38.8, "mean_absolute_difference_in_changes_between_members_as_percent_of_their_mean_size": 61.5}}}]}